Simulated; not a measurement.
{"material": "amorphous W₆₂Zr₂₁N₁₇", "nominal_atomic_percent": {"N": 17.0, "W": 62.0, "Zr": 21.0}, "how_its_cells_were_made": "The learned potential PET-MAD-S 1.6 cooled 6 melts of about 100 atoms (starting temperature 4400 to 4500 K) at 97 to 300 K/ps, with its pressure corrected to DFT's, to 45% of their starting temperature, and then to 300 K in a few ps. VASP, in r²SCAN at one k-point, without spin, then relaxed each glass's atoms and volume at 0 K. Springs keep nitrogen atoms from pairing while a cell is hot, so a real melt might lose that nitrogen as gas. So fast a quench leaves more disorder than a real glass has, and the composition may really crystallise or unmix.", "cell": "Number 2 of 6. One cell's values scatter about the glass's.", "atoms_in_the_cell": {"N": 16, "W": 61, "Zr": 21}, "structure": {"method": "A learned potential's quench, relaxed in r²SCAN by VASP.", "cubic_cell_side_angstrom": 11.651, "positions_angstrom": {"N": [[0.96, 1.49, 6.16], [10.43, 10.0, 6.31], [11.14, 3.78, 8.86], [0.49, 4.41, 3.88], [5.15, 2.83, 0.45], [1.52, 0.33, 2.4], [11.07, 10.29, 9.06], [5.58, 3.96, 9.73], [5.82, 1.43, 5.49], [9.19, 0.6, 7.53], [8.75, 11.56, 2.24], [4.58, 4.32, 3.05], [6.96, 5.14, 1.49], [4.35, 1.27, 8.67], [10.63, 1.02, 4.06], [5.01, 11.22, 2.11]], "W": [[4.43, 9.7, 10.39], [4.44, 2.62, 4.6], [6.7, 2.68, 10.82], [9.07, 7.03, 10.44], [4.23, 10.98, 7.78], [9.04, 10.74, 8.85], [5.12, 6.45, 3.09], [11.47, 0.2, 10.44], [3.46, 0.64, 2.8], [7.37, 5.08, 9.43], [11.48, 8.93, 2.42], [2.96, 7.24, 10.47], [8.5, 4.22, 0.3], [10.1, 6.75, 1.11], [7.67, 9.42, 10.67], [10.35, 4.12, 4.95], [4.12, 8.18, 8.12], [1.55, 4.72, 8.79], [1.64, 4.19, 0.21], [9.81, 6.58, 5.81], [10.64, 8.4, 8.18], [2.83, 9.35, 6.05], [4.31, 9.61, 3.32], [3.54, 4.59, 6.6], [0.24, 6.99, 10.23], [4.12, 7.78, 1.15], [5.83, 6.31, 7.36], [9.63, 1.6, 5.83], [1.73, 1.4, 0.6], [8.71, 9.62, 1.59], [8.05, 4.72, 6.64], [7.08, 7.1, 5.31], [5.6, 9.36, 5.76], [4.21, 5.35, 9.06], [11.48, 3.02, 7.0], [10.87, 2.34, 0.32], [7.42, 2.68, 5.01], [1.73, 10.42, 3.86], [7.29, 7.08, 1.04], [3.91, 7.02, 5.41], [3.54, 3.01, 1.66], [8.58, 9.14, 6.19], [0.83, 2.32, 9.67], [1.72, 7.16, 7.88], [2.24, 7.88, 3.41], [10.35, 5.62, 8.14], [5.86, 9.81, 0.88], [9.23, 7.91, 3.59], [11.39, 6.45, 3.43], [4.32, 11.65, 5.31], [1.25, 6.79, 0.94], [6.47, 9.52, 8.29], [5.98, 7.42, 10.25], [6.69, 8.58, 3.23], [11.16, 4.34, 1.93], [10.84, 4.68, 10.68], [6.03, 0.37, 9.64], [4.78, 0.7, 0.38], [5.74, 4.82, 4.98], [8.16, 7.42, 8.06], [2.85, 0.29, 10.02]], "Zr": [[8.36, 5.23, 3.28], [0.83, 2.16, 4.16], [9.7, 10.71, 4.26], [5.14, 5.16, 0.19], [9.28, 2.32, 8.97], [7.18, 0.18, 6.67], [5.75, 2.98, 7.67], [11.54, 11.57, 7.2], [10.73, 9.33, 11.19], [2.45, 5.05, 3.12], [2.69, 1.94, 7.23], [2.13, 9.97, 0.79], [0.11, 8.62, 5.45], [1.62, 9.64, 9.05], [3.72, 2.82, 10.25], [8.5, 0.45, 0.0], [1.08, 5.51, 5.77], [6.73, 0.04, 3.29], [9.2, 2.11, 2.77], [11.1, 0.02, 1.9], [6.34, 3.18, 2.27]]}}, "density": {"method": "The volume that VASP's r²SCAN gave after the learned potential's quench.", "known_error": "Against 31 measured amorphous metals it was 3% high on average, and its root-mean-square error in a change was 9%.", "g_per_cm3": 14.0}, "resistivity": {"method": "Calculated by the Kubo–Greenwood formula, in r²SCAN without spin, by our plane-wave PAW DFT code, at 500 eV on a shifted 3×3×3 mesh. The formula's delta function is broadened to a half-width of 0.1 eV at 1/e of its height. The conductivity is averaged over the axes. The structure is VASP's relaxed one, with no thermal motion, so the temperature enters only by the Fermi function. Spin–orbit coupling, localisation beyond the cell, and a real sample's impurities, voids and surfaces are left out.", "known_error": "It narrowly missed our bar on 93 measured amorphous metals with under 40% of Mn, Fe and Co. It was about 10% low on average, and the root-mean-square error of the logarithm was 26% (32% among films), against 53% for one constant. By a split made afterwards, the 71 that are based on transition metals give 21% against 28%, with 83% of clearly different pairs in the right order, where our bar is 85%. All ten that measure over 300 µΩ cm came out at 0.4 to 0.7 of that. Only one of the 93 held nitrogen, and none was a boride or phosphide of an early transition metal.", "cautions": ["Some of these results are doubtful; see the notes after them."], "at_300_k_microohm_cm": 191.0, "at_other_broadenings_microohm_cm": {"0.05 eV": 205.0, "0.2 eV": 177.0, "0.4 eV": 170.0}, "notes_on_the_results": {"cautions": ["In this cell, the program found no broadening at which the conductivity is level at 300 K.", "Among the checked alloys that were calculated at 100 to 200 µΩ cm, one constant did as well as this method (22%), so a small difference from another such alloy may not be real."]}}, "density_of_states": {"method": "Our sums over the same levels, in r²SCAN without spin, by our plane-wave PAW DFT code, each broadened by exp(−x²/s²) with s = 0.15 eV, and counting both spins.", "known_error": "It wasn't checked against measurements. A measured Sommerfeld coefficient is larger than the bare one, by the electrons' coupling to vibrations and spins.", "at_the_fermi_level_per_ev_and_atom": 0.58}, "run_times": ["r²SCAN ground state and Kubo–Greenwood sums in our DFT code (98 atoms): 233 s on 16 vCPUs (AMD EPYC)."]}